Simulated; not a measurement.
{"formula": "Co5AlO8", "space_group": "R-3m", "property": "phonon spectrum", "method": {"name": "harmonic phonons by finite displacements in r²SCAN+U", "program": "The DFT code for the forces and phonopy 4.13 for the interpolation, with our own scripts for the force constants and sums", "known_error": "In our tests of r²SCAN on magnetic insulators, mostly with a U, the highest optical frequency at Γ, without any longitudinal shift, was typically 1% from the measured one and at worst 35% (17 crystals), and the entropy, which lacks the spins' part, up to 22% too low (4)."}, "notes": ["The force constants are from frozen waves at 4 distinct wavevectors, on a superlattice that is at least 11 Å across.", "The LO–TO splitting is from Born charges and ε∞ found by perturbation theory with PBEsol+U, on the crystal as relaxed in PBEsol+U, with a U of 3.32 eV on Co, so the longitudinal modes and the highest frequency are less sure than the rest.", "The sums over the modes are given whether or not the crystal survives to each temperature, and leave out anharmonicity, thermal expansion and the spins' part.", "An instability between the calculated wavevectors could be missed, as could a weak one to a uniform strain.", "The Debye temperature is that of a Debye spectrum with the same mean frequency, and can lie far from the usual one, which rests on the sound waves.", "The dispersion's lines are in the reciprocal axes of the conventional cell, and run from Γ up to the wave that doubles the primitive cell. A point with * is interpolated, which is least sure for the lowest branches, and can make a real mode imaginary. At ζ = 0 the longitudinal modes have their shift for that direction.", "Wavevectors q are in the reciprocal axes of the conventional cell.", "The remaining notes are on the crystal's structure and ground state.", "In our tests on oxides, the gap in r²SCAN with a U missed measured ones by 0.5 eV on average, and was about as often too wide as too narrow.", "r²SCAN+U can choose the wrong magnetic order, or give one to a crystal that really has none."], "values": {"has_imaginary_modes": false, "highest_frequency_cm-1": 733, "optical_frequencies_at_gamma_cm-1": [202, 202, 202, 221, 221, 226, 239, 250, 250, 365, 365, 408, 416, 419, 419, 434, 434, 482, 482, 507, 507, 518, 518, 523, 524, 545, 547, 549, 549, 559, 559, 628, 628, 635, 666, 666, 671, 726, 730], "frequencies_at_zone_boundary_cm-1": {"q = (0, 0, 3/2)": [110, 110, 158, 158, 193, 223, 223, 226, 226, 263, 311, 311, 353, 353, 373, 387, 387, 433, 456, 474, 474, 475, 475, 490, 526, 526, 529, 529, 546, 546, 554, 554, 578, 607, 618, 618, 649, 649, 689, 696, 727, 733], "q = (1/2, 0, 1/2)": [113, 116, 155, 157, 199, 217, 226, 229, 229, 269, 293, 299, 307, 310, 354, 390, 427, 442, 448, 461, 474, 481, 493, 502, 513, 523, 537, 537, 544, 544, 562, 571, 579, 610, 633, 633, 635, 649, 660, 707, 722, 732], "q = (0, 1/2, 1)": [152, 156, 163, 164, 211, 213, 213, 219, 275, 282, 296, 301, 302, 303, 354, 359, 398, 445, 452, 471, 483, 483, 484, 506, 511, 524, 530, 532, 534, 549, 581, 593, 605, 609, 612, 625, 644, 651, 672, 680, 715, 715]}, "dispersion_cm-1": {"(ζ, 0, 0)": {"ζ = 0": [0, 0, 0, 202, 202, 202, 221, 226, 229, 239, 250, 251, 365, 368, 408, 416, 419, 419, 434, 435, 482, 482, 507, 512, 518, 518, 523, 524, 545, 547, 549, 554, 559, 598, 628, 628, 635, 666, 671, 712, 726, 730], "ζ = 3/4*": [100, 133, 169, 172, 195, 204, 218, 236, 244, 250, 266, 296, 347, 353, 361, 390, 401, 439, 458, 462, 465, 476, 488, 503, 519, 522, 531, 534, 542, 548, 562, 562, 586, 608, 624, 631, 642, 652, 668, 704, 718, 728], "ζ = 3/2": [152, 156, 163, 164, 211, 213, 213, 219, 275, 282, 296, 301, 302, 303, 354, 359, 398, 445, 452, 471, 483, 483, 484, 506, 511, 524, 530, 532, 534, 549, 581, 593, 605, 609, 612, 625, 644, 651, 672, 680, 715, 715]}, "(ζ, ζ, 0)": {"ζ = 0": [0, 0, 0, 202, 202, 202, 221, 226, 229, 239, 250, 251, 365, 368, 408, 416, 419, 419, 434, 435, 482, 482, 507, 512, 518, 518, 523, 524, 545, 547, 549, 554, 559, 598, 628, 628, 635, 666, 671, 712, 726, 730], "ζ = 1/3*": [137, 161, 164, 168, 199, 215, 219, 230, 261, 262, 272, 279, 300, 347, 348, 386, 391, 440, 458, 461, 478, 483, 491, 507, 512, 523, 532, 535, 538, 545, 581, 591, 597, 602, 623, 628, 637, 642, 669, 707, 710, 718], "ζ = 1/2": [152, 156, 163, 164, 211, 213, 213, 219, 275, 282, 296, 301, 302, 303, 354, 359, 398, 445, 452, 471, 483, 483, 484, 506, 511, 524, 530, 532, 534, 549, 581, 593, 605, 609, 612, 625, 644, 651, 672, 680, 715, 715]}, "(0, 0, ζ)": {"ζ = 0": [0, 0, 0, 202, 202, 202, 221, 221, 231, 239, 250, 250, 365, 365, 415, 416, 419, 419, 434, 434, 482, 482, 507, 507, 518, 518, 524, 524, 545, 549, 549, 559, 559, 617, 628, 628, 635, 666, 666, 709, 727, 730], "ζ = 3/4*": [64, 64, 138, 185, 185, 197, 225, 225, 231, 249, 275, 275, 364, 364, 402, 403, 403, 433, 451, 451, 470, 481, 481, 511, 519, 519, 524, 524, 548, 548, 553, 553, 567, 610, 624, 624, 658, 658, 665, 705, 727, 731], "ζ = 3/2": [110, 110, 158, 158, 193, 223, 223, 226, 226, 263, 311, 311, 353, 353, 373, 387, 387, 433, 456, 474, 474, 475, 475, 490, 526, 526, 529, 529, 546, 546, 554, 554, 578, 607, 618, 618, 649, 649, 689, 696, 727, 733]}}, "density_of_states": {"bin_width_cm-1": 40, "percent_of_modes": [0, 1, 2, 3, 6, 9, 5, 4, 4, 5, 4, 8, 9, 13, 6, 8, 6, 5, 2]}, "mean_frequency_cm-1": 440, "mean_frequency_by_element_cm-1": {"Co": 302, "Al": 428, "O": 528}, "debye_temperature_of_the_mean_frequency_K": 845, "widest_gap_cm-1": 0, "zero_point_energy_meV_per_atom": 81.9, "vibrational_free_energy_meV_per_atom": {"50 K": 82, "100 K": 81, "200 K": 76, "298 K": 66, "600 K": 0, "1000 K": -141}, "vibrational_entropy_J_per_K_mol_atoms": {"50 K": 0.3, "100 K": 2.0, "200 K": 7.6, "298 K": 13.4, "600 K": 27.5, "1000 K": 39.5}, "isochoric_heat_capacity_J_per_K_mol_atoms": {"50 K": 1.0, "100 K": 4.5, "200 K": 12.1, "298 K": 17.1, "600 K": 22.5, "1000 K": 24.0}, "isochoric_specific_heat_at_298_K_J_per_g_K": 0.532, "mean_on_site_force_constant_N_per_m": {"Co": 389, "Al": 321, "O": 281}, "rms_displacement_along_one_axis_at_298_K_Å": {"Co": 0.056, "Al": 0.058, "O": 0.063}, "rms_displacement_along_one_axis_at_0_K_Å": {"Co": 0.035, "Al": 0.042, "O": 0.048}, "rms_displacement_by_axis_at_298_K_Å": {"Co": {"c": 0.055, "perpendicular to c": 0.056}, "Al": {"c": 0.053, "perpendicular to c": 0.06}, "O": {"c": 0.062, "perpendicular to c": 0.063}}}, "structure": {"cell": {"a": 5.738, "c": 13.932}, "sites": [["Co", "6c", 0, 0, 0.3763], ["Co", "9d", 0.5, 0, 0.5], ["Al", "3a", 0, 0, 0], ["O", "6c", 0, 0, 0.2363], ["O", "18h", 0.1473, 0.8527, 0.0868]], "relaxed_in": "r²SCAN+U (U = 2.3 eV on Co)", "starting_structure": "a guess, made by putting other elements into another crystal's structure, and relaxing or resizing it with learned potentials"}, "ground_state": {"method": "r²SCAN+U", "program": "dft", "energy_above_hull_meV_per_atom": 0, "magnetic_order": "antiferromagnetic"}, "notes_on_the_results": {"notes": ["The optical frequencies at Γ are without the shift of the longitudinal modes, which takes none above the highest.", "The zone's boundary is listed only where a wave doubles the cell. The softest mode there has 73% of its kinetic energy on Co and 27% on O, and moves the atoms mostly perpendicular to c.", "The spectrum has no gap wider than 6 cm⁻¹.", "The forces are those of its calculated antiferromagnetic order at 0 K."]}, "run_times": {"this_property": ["r²SCAN+U single point, 48 runs (spin-polarised): from 18 s (28 atoms, 108 k-points) to 2.6 min (56 atoms, 54 k-points) on 16 vCPUs (AMD EPYC), summing to 84 min.", "PBEsol+U single point, 2 runs (28 atoms, 32 k-points, spin-polarised): 11 to 13 s each on 4 vCPUs (AMD EPYC).", "PBEsol+U single point (28 atoms, 196 k-points, spin-polarised): 12 s on 16 vCPUs (AMD EPYC).", "PBEsol+U search for the lowest filling of the orbitals (28 atoms, 16 k-points, spin-polarised, light settings): 77 s on 4 vCPUs (AMD EPYC).", "PBEsol+U relaxation (28 atoms, 32 k-points, spin-polarised, 5 steps): 8 s on 16 vCPUs (AMD EPYC).", "PBEsol+U single point with band energies, 3 runs (28 atoms, 196 k-points, spin-polarised): from 15 s (bands at 32 k-points) to 30 s (bands at 41 k-points) on 16 vCPUs (AMD EPYC), summing to 65 s.", "PBEsol+U DFPT permittivity and Born charges with their ground state (28 atoms, 64 k-points, further k-points of its own for the field's response, spin-polarised): 41 s on 16 vCPUs (AMD EPYC).", "phonopy, phonon spectrum and thermal properties from given force constants (14 atoms): 6 s on 4 vCPUs (Intel Xeon).", "phonopy, phonon density of states from given force constants (14 atoms): 3 s on 4 vCPUs (Intel Xeon).", "phonopy, phonon dispersion from given force constants (14 atoms): 1 s on 4 vCPUs (Intel Xeon).", "Together these used 23 vCPU-hours."]}}